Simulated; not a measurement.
{"formula": "Ba14SrIr", "space_group": "Imm2", "property": "Bader charges", "method": {"name": "r²SCAN, with Bader's analysis of the density", "program": "our DFT code", "known_error": "In our tests on over 100 crystals, our DFT code's and VASP's mean charges of an element differed by 0.01 e in the median, and by about 0.3 e at most, in perchlorates, where our DFT code's match a calculation with all the electrons."}, "notes": ["Sites are numbered by element in the order of the structure's list, and are given only where an element's atoms differ by 0.05 e or more.", "A Bader charge is not an oxidation state: in a salt it's usually smaller, and in an alloy it also counts how the atoms share the space.", "Our own script averages the atoms' charges, and gives any maximum of the density on a bond between two like atoms of a non-metal or metalloid to those atoms.", "Electrons between the atoms, as in an electride, count as an atom's unless the density has a maximum there.", "The values leave out spin–orbit coupling."], "caution": "The crystal's structure or ground state is in some doubt; see the notes after the results.", "structure": {"cell": {"a": 11.232, "b": 23.684, "c": 14.553}, "sites": [["Ba", "2a", 0, 0, 0], ["Ba", "2a", 0, 0, 0.4704], ["Ba", "2b", 0, 0.5, 0.0014], ["Ba", "2b", 0, 0.5, 0.48], ["Ba", "4c", 0.207, 0, 0.7348], ["Ba", "4c", 0.2899, 0, 0.2368], ["Ba", "4d", 0, 0.1156, 0.2361], ["Ba", "4d", 0, 0.148, 0.8012], ["Ba", "4d", 0, 0.3521, 0.7926], ["Ba", "4d", 0, 0.39, 0.2466], ["Ba", "8e", 0.1732, 0.1596, 0.5393], ["Ba", "8e", 0.1763, 0.3375, 0.5372], ["Ba", "8e", 0.233, 0.2512, 0.2735], ["Sr", "4d", 0, 0.2538, 0.0347], ["Ir", "4d", 0, 0.2488, 0.6664]], "relaxed_in": "r²SCAN", "starting_structure": "a calculated one from the Alexandria database"}, "values": {"mean_charges_e": {"Ba": 0.21, "Sr": -0.59, "Ir": -2.32}, "charges_of_unlike_sites_e": {"Ba1": 0.13, "Ba2": -0.17, "Ba3": 0.14, "Ba4": -0.16, "Ba5": 0.13, "Ba6": 0.05, "Ba7": 0.03, "Ba8": 0.39, "Ba9": 0.37, "Ba10": 0.08, "Ba11": 0.41, "Ba12": 0.43, "Ba13": 0.11}, "mean_basin_volumes_Å3": {"Ba": 60.6, "Sr": 71.7, "Ir": 47.5}}, "ground_state": {"method": "r²SCAN", "program": "our DFT code", "energy_above_hull_meV_per_atom": 88, "magnetic_order": "ferrimagnetic"}, "notes_on_the_results": {"notes": ["The remaining notes are on the crystal's structure and ground state.", "The crystal's relaxation began in space group Amm2 with 16 atoms in the primitive cell, and didn't keep that symmetry.", "Only some starts reach its moments, and DFT often gives such a metal moments that the real one lacks, so this one's may not be real.", "Against the structure on which the magnetic orders were first compared, the lowest one's relaxation shifts atoms by up to 0.10 Å."]}, "run_times": {"this_property": ["Our DFT code, r²SCAN single point with Bader charges, with its SCF unconverged (32 atoms, 72 k-points, spin-polarised): 63 min on 16 vCPUs (Intel Xeon).", "Our DFT code, r²SCAN single point with Bader charges (32 atoms, 72 k-points, spin-polarised): 17 min on 32 vCPUs (AMD EPYC).", "Together these used 26 vCPU-hours."]}}